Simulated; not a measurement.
{"formula": "K3TaS4", "space_group": "Pnma", "property": "effective masses", "method": {"name": "r²SCAN+rVV10 without spin–orbit coupling or phonons, as the bare bands' conductivity masses, averaged over each edge's carriers at 300 K", "program": "The DFT code and BoltzTraP2 26.3.1", "known_error": "In our tests against HSE06 with spin–orbit coupling, r²SCAN's mean masses were 8% off for the electrons of 12 semiconductors and 13% off for the holes of nine, which were mostly too light."}, "notes": ["A carrier's mass is the harmonic mean over directions.", "The distance to the next band is the least at one k-point, among the states within 0.1 eV of the edge.", "Spin–orbit coupling on its heavy atoms can change the masses markedly.", "The remaining notes are on the crystal's structure and ground state.", "The gap in r²SCAN+rVV10 is typically 20 to 30% too narrow, by our tests."], "values": {"electron_mass_mₑ": 2.6, "electron_masses_by_direction_mₑ": {"along a": 2.0, "along c": 2.7, "along b": 3.6}, "electron_density_of_states_mass_mₑ": 3.1, "effective_density_of_conduction_states_at_300_K_per_cm3": 1.4e+20, "conduction_bottom_at": "Γ", "distance_to_the_next_conduction_band_eV": 0.0, "hole_mass_mₑ": 2.5, "hole_masses_by_direction_mₑ": {"along b": 1.8, "along a": 2.2, "along c": 4.7}, "hole_density_of_states_mass_mₑ": 2.3, "effective_density_of_valence_states_at_300_K_per_cm3": 8.7e+19, "valence_top_at": "Γ", "distance_to_the_next_valence_band_eV": 0.04}, "structure": {"cell": {"a": 9.238, "b": 10.625, "c": 9.344}, "sites": [["K", "4c", 0.1347, 0.25, 0.0825], ["K", "8d", 0.0563, 0.5441, 0.2885], ["Ta", "4c", 0.2135, 0.25, 0.5139], ["S", "4c", 0.1917, 0.25, 0.7557], ["S", "4c", 0.4882, 0.25, 0.085], ["S", "8d", 0.1665, 0.5732, 0.9475]], "relaxed_in": "r²SCAN+rVV10", "starting_structure": "a measured one from the Crystallography Open Database"}, "ground_state": {"method": "r²SCAN+rVV10", "program": "dft", "energy_above_hull_meV_per_atom": 0, "magnetic_order": "none"}, "run_times": {"this_property": ["r²SCAN+rVV10 single point with band energies, 7 runs (32 atoms, 3×3×3 k-mesh): from 10 s (bands at 1 k-point) to 95 s (bands at 320 k-points) on 16 vCPUs (AMD EPYC), summing to 6.2 min.", "BoltzTraP2, band interpolation and Boltzmann transport (32 atoms, 18 bands, 455 irreducible k-points): 11 s on 4 vCPUs (AMD EPYC).", "Together these used 99 vCPU-minutes."]}}